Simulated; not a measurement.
{"material": "amorphous Hf₃₃La₃₀Al₂₉Si₈ oxide", "nominal_atomic_percent": {"Al": 10.72, "Hf": 12.2, "La": 11.09, "O": 63.03, "Si": 2.96}, "how_its_cells_were_made": "The learned potential PET-MAD-S 1.6 cooled 6 melts of about 100 atoms (starting temperature 3900 to 4500 K) at 86 to 99 K/ps, with its pressure corrected to DFT's, to 45% of their starting temperature, and then to 300 K in a few ps. VASP, in r²SCAN+rVV10 without spin, then relaxed each glass's atoms and volume at 0 K. Springs kept the hot anions from pairing. So fast a quench leaves more disorder than a real glass has, and the composition may really crystallise or unmix.", "cell": "Number 6 of 6. One cell's values scatter about the glass's.", "atoms_in_the_cell": {"Al": 11, "Hf": 12, "La": 11, "O": 63, "Si": 3}, "structure": {"method": "A learned potential's quench, last relaxed in r²SCAN+rVV10 by our DFT code.", "cubic_cell_side_angstrom": 11.11, "positions_angstrom": {"Al": [[3.77, 4.24, 7.31], [3.77, 1.41, 4.27], [1.6, 2.17, 6.05], [3.29, 5.33, 10.39], [8.8, 4.64, 4.96], [7.13, 7.16, 10.59], [1.37, 9.48, 2.99], [10.93, 10.26, 10.53], [8.17, 8.61, 3.76], [11.04, 0.94, 7.52], [9.04, 7.96, 6.66]], "Hf": [[5.65, 6.56, 4.97], [4.17, 0.93, 8.1], [9.04, 3.06, 2.16], [0.67, 9.33, 7.87], [0.91, 1.13, 2.67], [9.65, 5.1, 10.8], [1.33, 4.31, 1.36], [9.45, 10.34, 1.77], [1.17, 7.22, 0.07], [3.06, 4.72, 4.46], [6.67, 0.88, 2.31], [9.4, 3.41, 7.52]], "La": [[7.66, 10.74, 8.66], [1.07, 2.12, 10.08], [9.2, 0.68, 5.23], [5.73, 10.13, 5.49], [5.69, 4.35, 2.01], [3.86, 0.37, 0.75], [10.85, 6.72, 3.39], [6.19, 2.92, 5.68], [6.4, 3.35, 9.83], [4.39, 7.99, 8.62], [0.81, 5.64, 7.68]], "O": [[4.85, 10.15, 7.73], [1.43, 4.63, 3.33], [4.43, 5.83, 3.5], [2.44, 10.79, 2.57], [6.04, 7.54, 0.84], [0.06, 6.1, 9.82], [8.1, 9.46, 6.79], [5.97, 6.89, 6.99], [5.6, 2.01, 1.07], [7.99, 10.45, 3.49], [1.98, 2.29, 1.44], [4.8, 4.58, 11.0], [7.13, 4.39, 7.49], [2.0, 1.59, 4.41], [4.2, 1.1, 5.95], [7.87, 4.14, 0.86], [0.11, 3.5, 8.38], [9.21, 7.72, 4.91], [1.84, 1.21, 7.51], [4.59, 4.92, 5.93], [2.83, 7.11, 10.06], [1.63, 8.65, 4.49], [2.07, 6.34, 5.49], [9.47, 4.7, 3.35], [8.42, 6.75, 7.75], [9.27, 9.96, 10.91], [9.17, 8.42, 2.35], [8.69, 6.73, 11.0], [5.03, 0.45, 3.5], [8.52, 3.01, 5.62], [6.41, 6.09, 9.37], [3.11, 0.94, 9.82], [2.36, 3.75, 6.28], [2.54, 5.85, 0.98], [11.05, 5.86, 1.23], [7.13, 5.24, 4.71], [10.33, 1.93, 3.29], [7.25, 2.61, 3.23], [10.97, 2.12, 6.16], [0.98, 8.29, 1.79], [2.05, 4.04, 10.49], [2.3, 8.42, 7.13], [4.69, 2.92, 7.92], [6.56, 8.17, 4.21], [0.75, 8.89, 9.95], [4.26, 9.37, 10.86], [10.97, 10.44, 3.23], [9.99, 5.02, 6.25], [6.21, 10.31, 1.14], [3.33, 5.38, 8.49], [10.69, 7.88, 7.34], [10.94, 10.55, 6.57], [0.07, 0.01, 9.05], [5.97, 1.08, 9.18], [7.02, 0.78, 6.14], [8.78, 3.96, 9.39], [8.51, 1.07, 1.45], [4.14, 8.07, 5.4], [4.2, 3.1, 3.84], [10.58, 3.4, 0.74], [6.64, 8.81, 9.95], [9.27, 1.38, 7.88], [0.2, 0.18, 0.8]], "Si": [[5.74, 9.03, 0.27], [7.03, 5.99, 7.85], [2.55, 7.89, 5.56]]}}, "density": {"method": "The volume that VASP's r²SCAN+rVV10 gave after the learned potential's quench.", "known_error": "It was 4% from the measured density (root mean square) in 45 oxide glasses and dense films.", "g_per_cm3": 6.13}, "thermal_conductivity": {"method": "Calculated by the harmonic theory of Allen and Feldman, in r²SCAN+rVV10 without spin, by our plane-wave PAW DFT code. That relaxed the cell's atoms again at its volume, to 0.003 eV/Å, and found its force constants by perturbation theory, at 500 eV and Γ. They were interpolated to 4×4×4 wavevectors, with the long-ranged forces of the Born charges. A mode's diffusivity sums its couplings to the others by the heat flux, and we gave that sum's delta function a Gaussian's standard deviation of 1.1 meV, which is four spacings of the lower half of the modes. The modes have Bose–Einstein statistics, and the structure is frozen at every temperature. Anharmonicity, the long free paths of sound waves, any electrons' heat and a film's interfaces are left out.", "known_error": "It usually reads low, and it failed its check on films. For about 55 bulk oxide glasses at room temperature, it gave a median 0.8 of the measured value, and 0.65 to 1.1 for eight in ten. About a quarter of those were measured as diffusivities, which we multiplied by our own heat capacities. For 19 oxide and nitride films the median was 0.8 too, but that range was 0.5 to 1.6, and it predicted the changes between one laboratory's films no better than assuming none. In–Zn and In–Ga–Zn oxides read 0.45 to 0.75, and no oxide of Hf or Zr could be checked. Other temperatures are nearly unchecked, and the cold values can be much lower still, as Si₃N₄'s was at 100 K.", "at_300_k_w_per_m_k": 0.714, "along_x_y_and_z_at_300_k_w_per_m_k": [0.695, 0.727, 0.719], "by_temperature_w_per_m_k": {"100 K": 0.364, "150 K": 0.497, "200 K": 0.594, "250 K": 0.664, "300 K": 0.714, "400 K": 0.776, "500 K": 0.811, "600 K": 0.832}}, "dielectric_response": {"method": "Perturbation theory in r²SCAN+rVV10 by our DFT code, on a shifted 2×2×2 mesh, with the ions' part from the harmonic modes at Γ. One soft mode can dominate that part in a cell.", "known_error": "These weren't themselves checked against measurements. In 356 oxide cells both constants were a median 2% above those of a method in VASP, whose static constant erred by about 25% against measured oxides. That one was 1.6 to 1.8 times too high for five of nine films with much La or Zr, and only 0.4 to 0.6 of the four highest measured constants, those of Nb₂O₅, SrTa₂O₆, LaLuO₃ and a bismuth borate.", "electronic_dielectric_constant": 3.61, "static_dielectric_constant": 16.0, "mean_born_charges_e": {"Al": 2.79, "Hf": 4.61, "La": 4.09, "O": -2.23, "Si": 3.21}}, "run_times": ["r²SCAN+rVV10 relaxation, perturbation theory with a field and Allen–Feldman sums in our DFT code (100 atoms): 589 s on 16 vCPUs (AMD EPYC)."]}